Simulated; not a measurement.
{"formula": "Na2UTeO7", "space_group": "Ama2", "property": "relaxed structure and formation energy", "method": {"name": "r²SCAN", "program": "dft", "known_error": "On compounds of Pa to Cm in our tests, with or without rVV10, it missed over 50 measured formation enthalpies by 0.07 to 0.08 eV per atom and 147 volumes by 2.2% on average."}, "notes": ["A learned potential took the relaxation's first steps, and DFT finished it. No distortion of lower symmetry was looked for, except any that an order of spins or orbitals brings, so the crystal may be unstable against one.", "The values with spin–orbit coupling rest on a further run, with no atom moved. All the others leave it out. With Pa to Cm we haven't tested the coupling's effect on the formation energy against measurement, and it can differ much between functionals and between programs.", "The hull is built from a list of measured and predicted phases of these elements, in the same method. Most of those were relaxed by a learned potential and then loosely by DFT, which in a few left the potential's cell as it was.", "In our tests the cohesive energies of Th to Cm missed by up to 1 eV per atom.", "A label such as Na1 counts that element's sites, in the structure's order.", "The formation energy is relative to bcc Na, α-U, trigonal Te and O₂ molecules.", "Our list of phases has no other structure of this formula, so none was compared.", "Uranium has no stable isotope, so this crystal is radioactive.", "Where empty 5f levels set the gap, that in r²SCAN can be far narrower than a hybrid functional's, and we haven't tested it against measurement.", "With spin–orbit coupling a gap in r²SCAN is usually too narrow, so it needn't be nearer the real one than the gap without."], "structure": {"cell": {"a": 7.534, "b": 10.406, "c": 7.531}, "sites": [["Na", "4a", 0, 0, 0], ["Na", "4b", 0.25, 0.2305, 0.2621], ["U", "4b", 0.25, 0.2373, 0.75], ["Te", "4a", 0, 0, 0.5188], ["O", "4b", 0.25, 0.0532, 0.5262], ["O", "4b", 0.25, 0.1474, 0.964], ["O", "4b", 0.25, 0.3279, 0.5401], ["O", "8c", 0.0175, 0.371, 0.1955], ["O", "8c", 0.0457, 0.3786, 0.8363]], "relaxed_in": "r²SCAN", "before_relaxation": {"source": "a calculated one from the Materials Project", "space_group": "Ama2", "cell": {"a": 7.633, "b": 10.502, "c": 7.697}, "sites": [["Na", "4a", 0, 0, 0], ["Na", "4b", 0.25, 0.232, 0.258], ["U", "4b", 0.25, 0.2367, 0.7464], ["Te", "4a", 0, 0, 0.5141], ["O", "4b", 0.25, 0.0541, 0.523], ["O", "4b", 0.25, 0.1464, 0.9583], ["O", "4b", 0.25, 0.327, 0.5367], ["O", "8c", 0.0137, 0.37, 0.1897], ["O", "8c", 0.049, 0.3781, 0.8332]]}}, "values": {"formation_energy_eV_per_atom": -2.249, "energy_above_hull_meV_per_atom": 0, "cohesive_energy_eV_per_atom": 4.96, "band_gap_eV": 2.21, "gap_is_direct": false, "least_direct_gap_eV": 2.25, "density_g_per_cm3": 5.89, "volume_Å3_per_atom": 13.42, "magnetic_order": "none", "formation_energy_with_spin_orbit_eV_per_atom": -2.258, "band_gap_with_spin_orbit_eV": 2.0, "least_direct_gap_with_spin_orbit_eV": 2.04, "dimensions_of_bonding": 3, "is_polar": true, "nearest_neighbours_Å": {"U–O": 1.84, "Te–O": 1.9, "Na–O": 2.33}, "neighbours": {"Na1": "8 O at 2.44 to 2.85 Å", "Na2": "7 O at 2.33 to 2.71 Å", "U": "7 O (2 at 1.84 to 1.86 and 5 at 2.23 to 2.55 Å, the nearest two 179° apart)", "Te": "6 O (4 at 1.90 and 2 at 1.96 Å) [TeO₆ octahedron, angles 81 to 96°]", "O1": "2 Te at 1.96 Å (147° apart), 1 U at 2.55 Å and 1 Na at 2.71 Å", "O2": "1 U at 1.86 Å and 3 Na (1 at 2.41 and 2 at 2.44 Å)", "O3": "1 U at 1.84 Å and 3 Na (1 at 2.33 and 2 at 2.62 Å)", "O4": "1 Te at 1.90 Å, 2 Na at 2.34 and 2.66 Å and 1 U at 2.35 Å", "O5": "1 Te at 1.90 Å, 1 U at 2.23 Å and 2 Na at 2.56 and 2.85 Å"}, "shortest_distances_of_other_pairs_Å": {"Na–U": 3.63, "Na–Na": 3.63}, "lowest_mixture_of_other_formulas": [{"formula": "Na2Te2O7", "space_group": "Imma", "share_of_atoms": 0.5, "formation_energy_eV_per_atom": -1.382, "structure_is_from": "the Materials Project"}, {"formula": "Na2U2O7", "space_group": "C2/m", "share_of_atoms": 0.5, "formation_energy_eV_per_atom": -3.025, "structure_is_from": "the Materials Project"}], "energy_above_that_mixture_meV_per_atom": -46}, "notes_on_the_results": {"notes": ["Through its 8 O, Na1 shares edges with 6 Na, 4 U and 2 Te. Through its 7 O, Na2 shares edges with 4 Na, 3 U and 2 Te, and corners with 1 U and 2 Te. Through its 7 O, U shares edges with 7 Na and 2 Te, and corners with 1 Na and 2 Te. Through its 6 O, Te shares edges with 4 Na and 2 U, and corners with 2 Na, 2 U and 2 Te (Te–O–Te 147°).", "The relaxed crystal is itself among the listed phases, one from the Materials Project, and the Materials Project or the COD lists a sample in its space group.", "No moments survive from a start with parallel spins.", "The band gap is indirect, from the zone-boundary point k = (0.5, 0.5, 0.5) to the zone-boundary point k = (0, 1, 0). The least direct gap lies at the zone-boundary point k = (0.5, 0.5, 0.5). Here k is in the reciprocal axes of the conventional cell."]}, "run_times": {"relaxation_and_ground_state": ["The learned potential PET-OMat, first guess at the structure, which DFT may not use (22 atoms): 10 s on 4 vCPUs (Intel Xeon).", "r²SCAN single point, 3 runs (22 atoms): from 18 s (3×3×3 k-mesh) to 73 s (36 k-points, spin-polarised) on 4 vCPUs (AMD EPYC), summing to 2.2 min.", "r²SCAN relaxation (22 atoms, 36 k-points, 9 steps): 54 s on 16 vCPUs (AMD EPYC).", "r²SCAN single point with band energies, 2 runs (22 atoms, 36 k-points): 14 s (bands at 28 k-points) and 22 s (bands at 53 k-points) on 16 vCPUs (AMD EPYC).", "r²SCAN single point with band energies (22 atoms, 36 k-points, bands at 20 k-points): 45 s on 4 vCPUs (AMD EPYC).", "r²SCAN+SOC single point with band energies, 2 runs (22 atoms, 3×3×3 k-mesh): 62 s (bands at 12 k-points) and 8.4 min (with a search for the band edges over many further k-points) on 16 vCPUs (AMD EPYC).", "Together these used 3.1 vCPU-hours."]}}